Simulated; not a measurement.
{"film": "amorphous In–Ga–Zn oxide (In:Ga:Zn = 10:1:1)", "defect": "one H in an oxygen vacancy", "method": "Plane-wave PAW DFT in VASP 6.6.1, with the potentials In_d, Ga_d_GW, Zn, O and H, at 450 eV, in a periodic amorphous cell of about 72 metal atoms, made self-consistent at the one k-point (¼, ¼, ¼). Each run begins with a rough one in PBEsol, which in a charged cell gives a BRMIX warning, as it starts from neutral atoms. Every run is a single point at a structure that r²SCAN relaxed in our DFT code, in a cell that a learned potential had quenched. A defect's structure is a minimum from a search about one site. It needn't be the lowest there, nor its charge the stable one. The cell has one defect for about 100 O, and a uniform background cancels any charge. Its O are matched to the perfect film's by the least movement, which also names any vacant site, and a distance from the defect is from the nearest of that site and its H. r²SCAN and LAK are meta-GGAs, and HSE06 is a screened hybrid. A quadrupole coupling, as NMR sees it, is C_Q = eQV_zz/h, where V_zz is the largest principal value in size of the electric field gradient at the nucleus, with the atoms at rest and no spin. η is that tensor's asymmetry, from 0 to 1, and near 1 the sign of C_Q means little. Q is 2.85783 for ²H, −25.58 for ¹⁷O, 772 for ¹¹⁵In, 107 for ⁷¹Ga and 122 for ⁶⁷Zn, in mb (Pyykkö, Mol. Phys. 116, 1328, 2018), the last good to 8%. The cores are frozen, so their polarisation is left out. The atoms described are any H, any hydroxyl's O, the nearest metal to any H on metal and, where electrons are trapped, the nearby metal or pair of metals whose spheres gain most s electrons in r²SCAN. Beside an H, those must also match the metals that hold the electrons in our DFT code. If that leaves no O or no metal, the most changed one is added, which is that within 4 Å whose 1s level the defect moves most, up or down. In, Ga and Zn count as bonded to O within 2.65, 2.35 and 2.5 Å, and to H within 2.45, 2.2 and 2.25, and H to O within 1.3.", "film's_making": "The film is modelled by 7 cubic, periodic and stoichiometric cells of 177 atoms, with no surface and no hydrogen of their own. A learned potential cooled each from a melt, at 30 K/ps from 1,900 to 700 K, at no pressure. Most compositions were cooled more slowly, but those like this one then tend to crystallise. 1 more of this film's cells was dropped for beginning to crystallise. r²SCAN relaxed the cells to zero pressure, though a cube keeps a shear stress of about 1 GPa, and aged them: it put a vacancy (neutral, and +2) or a proton at each O, or a hydride beside each metal atom, relaxed, undid that and relaxed again, and kept any form that was over 0.04 eV lower with no O–O or metal–metal bond. A wider search can still find lower ones. A sputtered or ALD film isn't made so, and its structure may differ.", "known_errors": "Against PySCF's r²SCAN with all electrons in 11 small molecules, the gradients at In, Ga and Zn were on average 10 to 12% too small with the usual potentials, and 2 to 4% with semicore ones, which free the next s and p shells. With either they were about 4% too small at O, and 3% too large at H. In four cells of amorphous InGaZnO₄, semicore potentials raised In's by 10%, Ga's by 9% and Zn's by 4%. No value here is corrected for that. In five defects' cells with the usual potentials, a cutoff of 600 eV or four k-points moved an element's in r²SCAN by under 1% on average. No larger cell was tried, and no second code has repeated a film.", "lab_check": "Against seven measured couplings of Zn, Ga and O in crystalline oxides and hydroxides, r²SCAN's median miss was 20%, which misses our bar of 15%, LAK's 20% and HSE06's 18%. r²SCAN's were 20 to 26% too small at three Ga, 43% at the one Zn, and up to 17% too large at three O. With semicore potentials, which we tried afterwards, its median miss was 18%. We found none at In or H, or in a film.", "series": "Quadrupole couplings: single H atoms in oxygen vacancies in amorphous In–Ga–Zn oxide (In:Ga:Zn = 10:1:1)", "cell": {"name": "cell 3, site 150, from a later search", "atoms_with_no_defect": "In60 Ga6 Zn6 O105", "side_Å": 13.24, "film's_density_g/cm³": 6.57}, "charge": "−1", "hydrogen_is": "H on metal", "metals_about_the_vacant_site_in_the_perfect_film": "In3Zn", "atoms_within_4_Å_of_the_defect_or_described_below,_by_their_numbers_in_this_cell,_xyz_in_Å": "the vacant site: -1.98 0.12 -0.72; H 176: 0.00 0.00 0.00; In 26: -1.59 -1.20 0.18; In 13: -3.72 0.53 -0.82; In 34: 1.61 0.40 -0.91; Zn 70: -2.02 -0.48 -3.06; O 156: 0.11 -0.02 -2.57; O 78: -1.11 -0.88 2.26; O 158: -0.22 2.35 1.31; O 140: 2.48 0.27 1.02; O 124: -3.15 2.43 0.17; In 19: -1.04 2.74 -0.52; O 118: -1.67 2.35 -2.47; O 74: -0.57 -2.80 -0.64; O 82: -3.94 -0.95 -2.64; O 162: 0.97 2.44 -1.42; In 21: -1.38 1.15 2.54; O 136: 2.29 -1.48 -1.64; In 30: 1.77 1.94 2.08; O 76: 1.61 -2.63 1.45; O 153: -5.11 -0.27 0.68; O 110: -1.40 -2.35 -3.18; O 127: -3.16 -2.61 1.20; O 146: -4.97 1.60 -2.18; In 53: 0.32 -2.14 3.10; In 4: 0.71 -1.92 -3.19; O 147: -3.51 0.68 2.71; In 57: 0.16 1.82 -3.52; O 98: -1.55 0.61 -4.63; O 121: 0.48 1.25 3.76", "about_this_form": ["In r²SCAN this form's highest filled level lies over the conduction edge or within 0.3 eV of it, so in a larger cell the band may take its electrons.", "Its H is bonded as at charge +1, and metals nearby trap the two further electrons. Except in Ga-rich films with no In, such forms nearly always lie over their site's form at +1 in HSE06, even with the Fermi level at the conduction edge."], "nuclei": [{"nucleus": "²H of atom 176", "is": "an H on metal", "neighbours_(and_how_many_O_each_metal_has)": "In at 1.90 Å (5 O), In at 2.00 Å (3 O); nearest O at 2.58 and 2.67 Å", "C_Q_MHz": {"r²SCAN": 0.055, "LAK": 0.058, "HSE06": 0.057}, "η": {"r²SCAN": 0.15, "LAK": 0.16, "HSE06": 0.15}}, {"nucleus": "¹⁷O of atom 127", "is": "the most changed O within 4 Å", "neighbours_(and_how_many_O_each_metal_has)": "Zn at 1.92 Å (5 O), In at 2.08 Å (5 O), In at 2.33 Å (6 O), In at 2.34 Å (3 O)", "from_the_defect_Å": 3.54, "in_the_perfect_film": "Zn at 1.95 Å (5 O), In at 2.10 Å (4 O), In at 2.12 Å (6 O), In at 2.43 Å (6 O)", "moved_from_there_Å": 0.19, "in_the_perfect_film_in_r²SCAN": {"C_Q_MHz": 3.15, "η": 0.77}, "C_Q_MHz": {"r²SCAN": 2.04, "LAK": 1.87, "HSE06": 2.12}, "η": {"r²SCAN": 0.34, "LAK": 0.35, "HSE06": 0.34}}, {"nucleus": "¹¹⁵In of atom 34", "is": "the nearest metal to an H on metal", "neighbours": "O at 2.12, 2.13, 2.19, 2.28 and 2.35 Å; H at 1.90 Å; nearest metal In at 3.30 Å", "from_the_defect_Å": 1.9, "in_the_perfect_film": "O at 2.08, 2.14, 2.16, 2.16 and 2.16 Å; nearest metal In at 3.28 Å", "moved_from_there_Å": 0.31, "in_the_perfect_film_in_r²SCAN": {"C_Q_MHz": 189, "η": 0.48}, "C_Q_MHz": {"r²SCAN": 69, "LAK": 67, "HSE06": 73}, "η": {"r²SCAN": 0.77, "LAK": 0.78, "HSE06": 0.75}}, {"nucleus": "¹¹⁵In of atom 13", "is": "a metal with a share of the trapped electrons", "neighbours": "O at 2.14, 2.20, 2.22 and 2.35 Å; nearest metal In at 2.92 Å", "from_the_defect_Å": 1.78, "in_the_perfect_film": "O at 2.10, 2.11, 2.14, 2.16 and 2.26 Å; nearest metal Zn at 3.00 Å", "moved_from_there_Å": 0.34, "s_electrons_gained_in_r²SCAN": 0.1, "in_the_perfect_film_in_r²SCAN": {"C_Q_MHz": -97, "η": 0.51}, "C_Q_MHz": {"r²SCAN": -214, "LAK": -231, "HSE06": -231}, "η": {"r²SCAN": 0.43, "LAK": 0.37, "HSE06": 0.43}}, {"nucleus": "¹¹⁵In of atom 26", "is": "a metal with a share of the trapped electrons", "neighbours": "O at 2.07, 2.15 and 2.34 Å; H at 2.00 Å; nearest metal In at 2.92 Å", "from_the_defect_Å": 1.66, "in_the_perfect_film": "O at 2.03, 2.05, 2.08 and 2.10 Å; nearest metal In at 3.37 Å", "moved_from_there_Å": 0.42, "s_electrons_gained_in_r²SCAN": 0.09, "in_the_perfect_film_in_r²SCAN": {"C_Q_MHz": -113, "η": 0.87}, "C_Q_MHz": {"r²SCAN": -180, "LAK": -196, "HSE06": -196}, "η": {"r²SCAN": 0.56, "LAK": 0.53, "HSE06": 0.56}}], "other_atoms_within_4_Å": {"columns": "the atom (and its neighbours), its distance from the defect in Å, C_Q in MHz in the perfect film in r²SCAN, the same here in r²SCAN, LAK and HSE06, and η here in r²SCAN", "rows": ["Zn 70 (4 O, was 5 O) 2.41 -8.2 24.9 25.2 25.0 0.42", "O 156 (In3Zn) 2.58 2.85 -2.78 -2.57 -2.97 0.81", "O 78 (In3) 2.67 5.68 4.81 4.43 5.05 0.62", "O 158 (In3) 2.70 4.52 5.05 4.67 5.32 0.24", "O 140 (In3) 2.70 5.84 5.83 5.42 6.13 0.36", "O 124 (In2Ga) 2.74 3.66 3.70 3.45 3.85 0.89", "In 19 (5 O, was 6 O) 2.79 -339 -308 -305 -325 0.58", "O 118 (In3) 2.85 3.15 2.77 2.56 2.95 0.16", "O 74 (In3) 2.93 -2.84 3.14 2.85 3.35 0.93", "O 82 (In3Zn) 2.94 -2.72 -3.71 -3.48 -3.85 0.75", "O 162 (In4) 2.98 1.81 -1.48 -1.35 -1.57 0.94", "In 21 (5 O) 3.11 285 313 309 327 0.51", "O 136 (In4) 3.18 1.32 1.23 1.27 1.19 0.96", "In 30 (6 O) 3.35 -233 -236 -235 -251 0.31", "O 76 (In3) 3.41 5.73 5.88 5.46 6.17 0.97", "O 153 (In3Ga) 3.45 3.60 2.88 2.78 2.95 0.20", "O 110 (In2Zn2) 3.53 -1.14 1.19 1.10 1.28 0.73", "O 146 (In3) 3.63 -4.75 -4.83 -4.58 -5.09 0.85", "In 53 (5 O) 3.78 -269 227 224 244 0.81", "In 4 (5 O) 3.79 -354 -356 -355 -377 0.55", "O 147 (In4, was In3) 3.80 3.70 2.71 2.49 2.85 0.80", "In 57 (6 O) 3.91 -289 -310 -309 -328 0.59", "O 98 (In3Zn) 3.96 -1.49 -1.53 1.47 -1.60 0.93", "O 121 (In3Ga) 3.99 -2.73 -2.53 -2.37 -2.64 0.74"]}, "run_times": ["r²SCAN ground state, with core levels and field gradients, in VASP, 2 runs (177 atoms): 698 to 783 s each on 16 vCPUs (AMD EPYC).", "LAK ground state, with core levels and field gradients, in VASP (177 atoms): 1,174 s on 16 vCPUs (AMD EPYC).", "HSE06 ground state, with core levels and field gradients, in VASP (177 atoms): 3,591 s on 16 vCPUs (AMD EPYC)."]}